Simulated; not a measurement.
{"formula": "K3SbBr6", "space_group": "P2_1/c", "property": "Bader charges", "method": {"name": "r²SCAN+rVV10, with Bader's analysis of the density", "program": "our DFT code", "known_error": "In our tests on over 100 crystals, our DFT code's and VASP's mean charges of an element differed by 0.01 e in the median, and by about 0.3 e at most, in perchlorates, where our DFT code's match a calculation with all the electrons."}, "notes": ["A Bader charge is not an oxidation state: in a salt it's usually smaller, and in an alloy it also counts how the atoms share the space.", "Our own script averages the atoms' charges, and gives any maximum of the density on a bond between two like atoms of a non-metal or metalloid to those atoms.", "The values leave out spin–orbit coupling.", "The remaining notes are on the crystal's structure and ground state.", "The gap of a halide in r²SCAN+rVV10 is typically 25 to 35% too narrow, by our tests.", "With spin–orbit coupling a gap in r²SCAN+rVV10 is usually too narrow, so it needn't be nearer the real one than the gap without."], "structure": {"cell": {"a": 7.504, "b": 8.365, "c": 13.139, "beta": 122.99}, "sites": [["K", "2a", 0, 0, 0], ["K", "4e", 0.206, 0.0974, 0.7473], ["Sb", "2d", 0.5, 0, 0.5], ["Br", "4e", 0.1317, 0.1685, 0.4406], ["Br", "4e", 0.2734, 0.7092, 0.4272], ["Br", "4e", 0.4081, 0.0532, 0.2652]], "relaxed_in": "r²SCAN+rVV10", "starting_structure": "a calculated one from the Open Quantum Materials Database"}, "values": {"mean_charges_e": {"K": 0.85, "Sb": 1.46, "Br": -0.67}, "mean_basin_volumes_Å3": {"K": 22.0, "Sb": 20.2, "Br": 43.1}}, "ground_state": {"method": "r²SCAN+rVV10", "program": "our DFT code", "energy_above_hull_meV_per_atom": 13, "magnetic_order": "none"}, "run_times": {"this_property": ["Our DFT code, r²SCAN+rVV10 single point with Bader charges (20 atoms, 60 k-points): 19 s on 16 vCPUs (Intel Xeon)."]}}